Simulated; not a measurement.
{"formula": "Ra2CoNbO6", "space_group": "I4/mmm", "property": "band gap", "method": {"name": "HSE06, without phonons or spin–orbit coupling, but for the values that name the coupling", "program": "dft", "known_error": "In our tests on 44 magnetic insulators of 3d metals, HSE06 missed the measured gap, mostly an edge of absorption, by 0.7 eV on average, and was usually too wide."}, "notes": ["Whether the gap is direct is judged in the zone of the magnetic cell, which is twice as large as the crystal's primitive cell and folds its bands.", "That is with the moments along c, and is only an estimate, since a magnet's band edges may be other states in the two methods.", "The remaining notes are on the crystal's structure and ground state.", "One compound that might be among its lowest competing phases, Ra₈Co₇O₂₁ (structure by analogy, space group Fdd2, with 72 atoms in its primitive cell), went uncalculated, so the energy above the hull may be too low.", "Nearly all the compounds of Ra from which the hull is built are copies of like elements' compounds, so a missing competing phase is likelier than usual.", "r²SCAN+U can choose the wrong magnetic order, or give one to a crystal that really has none.", "With a U, an order of the d orbitals can distort a crystal far more than it really does."], "values": {"band_gap_eV": 2.48, "gap_type": "indirect, but nearly direct", "least_direct_gap_eV": 2.5, "band_gap_with_spin_orbit_eV": 2.41, "sizes_of_the_largest_moments_within_atomic_spheres_μB": {"Co": 3.01, "O": 0.2}}, "structure": {"cell": {"a": 5.943, "c": 7.928}, "sites": [["Ra", "4d", 0, 0.5, 0.25], ["Co", "2a", 0, 0, 0], ["Nb", "2b", 0, 0, 0.5], ["O", "4e", 0, 0, 0.2379], ["O", "8h", 0.264, 0.264, 0]], "relaxed_in": "r²SCAN+U (U = 2.3 eV on Co)", "starting_structure": "a guess, made by putting other elements into another crystal's structure, with its cell estimated from like compounds, by learned potentials and a fit to DFT's volumes"}, "ground_state": {"method": "r²SCAN+U", "program": "dft", "energy_above_hull_meV_per_atom": 42, "band_gap_eV": 1.41, "band_gap_with_spin_orbit_eV": 1.34, "magnetic_order": "antiferromagnetic", "kind_of_order_is_decided_in_this_method": false}, "notes_on_the_results": {"notes": ["The gap with spin–orbit coupling is HSE06's, less the 0.07 eV that the coupling takes from the gap in r²SCAN+U on this structure.", "The remaining notes are on the crystal's structure and ground state.", "The crystal's relaxation began in space group Fm-3m with 10 atoms in the primitive cell, and didn't keep that symmetry."]}, "run_times": {"this_property": ["HSE06 single point with band energies (20 atoms, 24 k-points, bands at 3 k-points, spin-polarised): 58 s on 32 vCPUs (Intel Xeon)."]}}